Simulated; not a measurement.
{"formula": "Ba3Al2", "space_group": "Cmmm", "property": "Bader charges", "method": {"name": "r²SCAN, with Bader's analysis of the density", "program": "our DFT code", "known_error": "In our tests on over 100 crystals, our DFT code's and VASP's mean charges of an element differed by 0.01 e in the median, and by about 0.3 e at most, in perchlorates, where our DFT code's match a calculation with all the electrons."}, "notes": ["Sites are numbered by element in the order of the structure's list, and are given only where an element's atoms differ by 0.05 e or more.", "A Bader charge is not an oxidation state: in a salt it's usually smaller, and in an alloy it also counts how the atoms share the space.", "Our own script averages the atoms' charges, and gives any maximum of the density on a bond between two like atoms of a non-metal or metalloid to those atoms."], "caution": "Some of these results are doubtful; see the notes after them.", "values": {"mean_charges_e": null}, "structure": {"cell": {"a": 4.683, "b": 17.449, "c": 5.335}, "sites": [["Ba", "2a", 0, 0, 0], ["Ba", "4j", 0, 0.3503, 0.5], ["Al", "4i", 0, 0.2136, 0]], "relaxed_in": "r²SCAN", "starting_structure": "a calculated one from the Alexandria database"}, "ground_state": {"method": "r²SCAN", "program": "our DFT code", "energy_above_hull_meV_per_atom": 60, "magnetic_order": "ferromagnetic", "kind_of_order_is_decided_in_this_method": false}, "notes_on_the_results": {"notes": ["A run for this analysis departs from the ground state's: a moment differs by 0.16 μB. So one of the two isn't converged, or they are in different states. For that reason its figures, which follow, don't count as the crystal's values.", "Bader charges, in e, as each element's mean: Ba +0.71 and Al −1.07.", "Where an element's atoms differ, their charges by site are: Ba1 +0.27 and Ba2 +0.94.", "The atoms' regions have mean volumes, in Å³, of: Ba 45.7 and Al 40.5.", "The remaining notes are on the crystal's structure and ground state.", "The magnetic order is undecided, since no order with opposed spins was tried. DFT often gives a metal weak moments that the real one lacks, so this one's may not be real."]}, "run_times": {"this_property": ["Our DFT code, r²SCAN single point with Bader charges (5 atoms, 450 k-points, spin-polarised): 3.9 min on 4 vCPUs (AMD EPYC)."]}}